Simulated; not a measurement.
{"formula": "SrAu2Al4", "space_group": "Pnma", "property": "plasma frequency and Fermi velocity", "method": {"name": "r²SCAN", "program": "The DFT code and BoltzTraP2 26.3.1", "known_error": "In our tests on 28 metals, its plasma frequencies missed the measured ones by 13% in the median and were mostly too high, most of all in the magnets Fe and FeSn, at 1.7 and 2.6 times the measured."}, "notes": ["BoltzTraP2 interpolated the bands from 80 irreducible k-points. The sums over the Fermi surface are at 300 K, without spin–orbit coupling. The plasma frequency is Drude's, unscreened. All electrons are taken to have one mean free path λ, which isn't calculated. Correlations that make electrons heavier are left out."], "values": {"plasma_frequency_eV": 3.62, "rms_fermi_velocity_1e5_m_per_s": 5.83, "resistivity_times_mean_free_path_1e-16_ohm_m2": 24.1, "lowest_plasma_frequency_eV": 1.95, "highest_plasma_frequency_eV": 5.38, "resistivity_times_mean_free_path_along_best_axis_1e-16_ohm_m2": 11.5, "resistivity_times_mean_free_path_along_worst_axis_1e-16_ohm_m2": 66.6}, "structure": {"cell": {"a": 17.598, "b": 4.28, "c": 7.422}, "sites": [["Sr", "4c", 0.1143, 0.25, 0.01], ["Au", "4c", 0.2371, 0.25, 0.535], ["Au", "4c", 0.4606, 0.25, 0.8224], ["Al", "4c", 0.0948, 0.25, 0.4954], ["Al", "4c", 0.3016, 0.25, 0.2209], ["Al", "4c", 0.3087, 0.25, 0.8395], ["Al", "4c", 0.4576, 0.25, 0.2083]], "relaxed_in": "r²SCAN", "starting_structure": "a calculated one from the Alexandria database"}, "ground_state": {"method": "r²SCAN", "program": "dft", "energy_above_hull_meV_per_atom": 9, "magnetic_order": "none"}, "notes_on_the_results": {"notes": ["The plasma frequency is 5.38 eV along b, 2.55 along c and 1.95 along a, with a root mean square of 3.62. On their own k-mesh, these sums have 0.29 states per eV and atom at the Fermi level.", "The resistivity times λ is 11.5 × 10⁻¹⁶ Ω m² along b, 44.2 along c and 66.6 along a, with a harmonic mean of 24.1."]}, "run_times": {"this_property": ["r²SCAN single point with band energies, 3 runs (28 atoms, 100 k-points): from 25 s (bands at 36 k-points) to 2.0 min (bands at 320 k-points) on 16 vCPUs (Intel Xeon), summing to 3.2 min.", "BoltzTraP2, band interpolation and Boltzmann transport, 2 runs (28 atoms, 12 bands): 4 s (36 irreducible k-points) and 5 s (80 irreducible k-points) on 4 vCPUs (AMD EPYC).", "Together these used 52 vCPU-minutes."]}}